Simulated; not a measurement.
{"formula": "LiNiAlF6", "space_group": "P4_2nm", "property": "Bader charges", "method": {"name": "r²SCAN+U (U = 2.4 eV on Ni), with Bader's analysis of the density", "program": "our DFT code", "known_error": "In our tests on over 100 crystals, our DFT code's and VASP's mean charges of an element differed by 0.01 e in the median, and by about 0.3 e at most, in perchlorates, where our DFT code's match a calculation with all the electrons."}, "notes": ["A Bader charge is not an oxidation state: in a salt it's usually smaller, and in an alloy it also counts how the atoms share the space.", "Our own script averages the atoms' charges, and gives any maximum of the density on a bond between two like atoms of a non-metal or metalloid to those atoms.", "The remaining notes are on the crystal's structure and ground state.", "In our tests on five chlorides and bromides, the gap in r²SCAN with a U was up to 1.5 eV too narrow. We have tested no fluoride, whose gap may be several eV too narrow.", "r²SCAN+U can choose the wrong magnetic order, or give one to a crystal that really has none."], "values": {"mean_charges_e": {"Li": 0.92, "Ni": 1.52, "Al": 2.64, "F": -0.85}, "mean_basin_volumes_Å3": {"Li": 2.9, "Ni": 8.7, "Al": 3.0, "F": 12.7}}, "structure": {"cell": {"a": 4.542, "c": 8.787}, "sites": [["Li", "2a", 0, 0, 0], ["Ni", "2a", 0, 0, 0.3287], ["Al", "2a", 0, 0, 0.6656], ["F", "4c", 0.19, 0.19, 0.5124], ["F", "4c", 0.1898, 0.1898, 0.8177], ["F", "4c", 0.217, 0.217, 0.1649]], "relaxed_in": "r²SCAN+U (U = 2.4 eV on Ni)", "starting_structure": "a calculated one from the Alexandria database"}, "ground_state": {"method": "r²SCAN+U", "program": "our DFT code", "energy_above_hull_meV_per_atom": 0, "magnetic_order": "antiferromagnetic"}, "run_times": {"this_property": ["Our DFT code, r²SCAN+U single point with Bader charges (36 atoms, 96 k-points, spin-polarised): 60 s on 16 vCPUs (AMD EPYC)."]}}